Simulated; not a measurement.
{"formula": "LiSr4Tm3Se8", "space_group": "R-3m", "property": "relaxed structure and formation energy", "method": {"name": "r²SCAN+rVV10", "program": "our DFT code", "known_error": "On compounds with a large volume per atom in our tests, it missed measured formation enthalpies by 0.06 eV per atom and volumes by 1.7% on average."}, "notes": ["A learned potential took the relaxation's first steps, and DFT finished it. No distortion of lower symmetry was looked for, except any that an order of spins or orbitals brings, so the crystal may be unstable against one.", "The hull is built from a list of measured and predicted phases of these elements, in the same method. Most of those were relaxed by a learned potential and then loosely by DFT, which in a few left the potential's cell as it was.", "The states at the Fermi level are averaged over about 0.1 eV.", "A label such as Sr1 counts that element's sites, in the structure's order.", "Our list of phases has no other structure of this formula, so none was compared.", "Tm is calculated as trivalent, with its 4f electrons held in the core, so their moment and levels are left out. Its PAW file is pslibrary's, regenerated with an added f projector that was set by agreement with VASP."], "values": {"formation_energy_eV_per_atom": -2.144, "energy_above_hull_meV_per_atom": 38, "band_gap_eV": 0.0, "states_at_fermi_level_per_eV_per_atom": 0.22, "unenhanced_sommerfeld_coefficient_mJ_per_K2_per_mol_of_atoms": 0.52, "density_g_per_cm3": 6.04, "volume_Å3_per_atom": 25.69, "magnetic_order_without_4f_moments": "none", "dimensions_of_bonding": 3, "is_polar": false, "nearest_neighbours_Å": {"Tm–Se": 2.84, "Li–Se": 2.86, "Sr–Se": 3.05}, "neighbours": {"Li": "6 Se at 2.86 Å [LiSe₆ octahedron, angles 86 to 94°]", "Sr1": "6 Se at 3.05 Å [SrSe₆ octahedron, angles 85 to 95°]", "Sr2": "6 Se (2 at 3.05 and 4 at 3.07 Å) [SrSe₆ octahedron, angles 85 to 95°]", "Tm": "6 Se (4 at 2.84 and 2 at 2.86 Å) [TmSe₆ octahedron, angles 87 to 93°]", "Se1": "3 Tm at 2.86 Å and 3 Sr at 3.05 Å", "Se2": "2 Tm at 2.84 Å, 1 Li at 2.86 Å and 3 Sr (1 at 3.05 and 2 at 3.07 Å)"}, "lowest_mixture_of_other_formulas": [{"formula": "SrSe", "space_group": "Fm-3m", "share_of_atoms": 0.5, "formation_energy_eV_per_atom": -2.388, "structure_is_from": "the Materials Project"}, {"formula": "LiTm3Se4", "space_group": "Cmmm", "share_of_atoms": 0.5, "formation_energy_eV_per_atom": -1.975, "structure_is_by_analogy": true}], "energy_above_that_mixture_meV_per_atom": 38}, "structure": {"cell": {"a": 8.303, "c": 20.657}, "sites": [["Li", "3a", 0, 0, 0], ["Sr", "3b", 0, 0, 0.5], ["Sr", "9d", 0.5, 0, 0.5], ["Tm", "9e", 0.5, 0, 0], ["Se", "6c", 0, 0, 0.2581], ["Se", "18h", 0.1659, 0.8341, 0.5922]], "relaxed_in": "r²SCAN+rVV10", "before_relaxation": {"source": "a calculated one from the Alexandria database", "space_group": "R-3m", "cell": {"a": 8.394, "c": 20.841}, "sites": [["Li", "3a", 0, 0, 0], ["Sr", "3b", 0, 0, 0.5], ["Sr", "9d", 0.5, 0, 0.5], ["Tm", "9e", 0.5, 0, 0], ["Se", "6c", 0, 0, 0.2581], ["Se", "18h", 0.1658, 0.8342, 0.5922]]}}, "notes_on_the_results": {"notes": ["The formation energy is relative to bcc Li, fcc Sr (ferromagnetic in r²SCAN+rVV10, unlike the real metal; the moments lower it by about 8 meV per atom), hcp Tm (with weak ferromagnetic 5d moments in r²SCAN+rVV10; another order or stacking of that metal may lie slightly lower) and trigonal Se.", "Formation energies here have false steps from one lanthanide to the next. The energy above the hull mostly cancels these steps. These calculations overstate the lanthanides' contraction. In our r²SCAN tests against measured cells, insulators' volumes were typically 2% too large with Pr or Nd and 1 to 2% too small with Dy to Tm, against 0.5% too large with Y, La or Lu. Tm is really divalent in salts such as its diiodide, but is held trivalent here. This crystal's salt-forming anions can't take three electrons from each Tm, so it may really hold Tm²⁺, with another gap, volume and energy, or lie above a mixture that does.", "No lower state came from starting with parallel spins.", "Its Fermi level lies about 0.9 eV above a gap of about 1.9 eV, with 2 electrons between them for every 16 atoms."]}, "run_times": {"relaxation_and_ground_state": ["The learned potential PET-OMat, first guess at the structure, which DFT may not use (16 atoms): 10 s on 4 vCPUs (AMD EPYC).", "Our DFT code, r²SCAN+rVV10 single point, 2 runs (16 atoms): 18 s (108 k-points, light settings) and 39 s (3×3×3 k-mesh, spin-polarised) on 4 vCPUs (AMD EPYC).", "Our DFT code, r²SCAN+rVV10 single point, 3 runs (16 atoms): from 9 s to 35 s (both of those: 108 k-points, spin-polarised, light settings) on 16 vCPUs (AMD EPYC), summing to 66 s.", "Our DFT code, r²SCAN+rVV10 relaxation (16 atoms, 98 k-points, 4 steps): 36 s on 16 vCPUs (AMD EPYC).", "Our DFT code, r²SCAN+rVV10 single point with band energies (16 atoms, 5×5×5 k-mesh, bands at 65 k-points): 24 s on 16 vCPUs (Intel Xeon).", "Together these used 38 vCPU-minutes."]}}